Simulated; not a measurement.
{"formula": "FeRh5In4", "space_group": "P4/mmm", "property": "magnetic moments under pressure", "method": {"name": "r²SCAN, from cells of slightly less and more volume with the shape and atoms relaxed, at 0 K", "program": "dft", "known_error": "In our tests of r²SCAN on three strongly magnetic metals, the net moment's fall with pressure was within 12% of the measured one in two of them, but three times too small in YFe₂, and in 29 crystals whose d ln m/d ln V was 1 or more, another meta-GGA found no magnetic order in half, and typically differed by a factor of two in the rest."}, "notes": ["The remaining notes are on the crystal's structure and ground state.", "r²SCAN puts the magnetic metals Cr, Fe and Co too low in energy beside many of their compounds, so one that has been made can seem unstable, most of all where that element is among its competing phases.", "r²SCAN can give a metal moments that are too large, or that the real one lacks, and can choose the wrong order."], "structure": {"cell": {"a": 3.105, "c": 16.433}, "sites": [["Fe", "1a", 0, 0, 0], ["Rh", "1d", 0.5, 0.5, 0.5], ["Rh", "2h", 0.5, 0.5, 0.0864], ["Rh", "2h", 0.5, 0.5, 0.2929], ["In", "2g", 0, 0, 0.1909], ["In", "2g", 0, 0, 0.3968]], "relaxed_in": "r²SCAN", "starting_structure": "a calculated one from the Alexandria database"}, "values": {"log_moment_slope_with_log_volume": 0.44, "hydrostatic_bulk_modulus_GPa": 177}, "ground_state": {"method": "r²SCAN", "program": "dft", "energy_above_hull_meV_per_atom": 5, "magnetic_order": "antiferromagnetic"}, "notes_on_the_results": {"notes": ["With 2% less and more volume (steps of 0.02 in ln V), and the shape and atoms relaxed, in the same magnetic order, the pressure changes by +3.72 and −3.37 GPa, which is a bulk modulus of 177 GPa. Each 1% of volume changes a by 0.31% and c by 0.38%.", "The integral of the spin density's size, which is 0.51 μB per atom, changes by −0.89% when squeezed and by +0.86% when stretched, so d ln m/d ln V is 0.44."]}, "run_times": {"this_property": ["r²SCAN relaxation in a fixed cell, 7 runs (20 atoms, 256 k-points, spin-polarised): from 38 s (2 steps) to 66 s (4 steps) on 16 vCPUs (AMD EPYC), summing to 5.5 min."]}}